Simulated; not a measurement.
{"formula": "Li6CoOF6", "space_group": "C2/m", "property": "Bader charges", "method": {"name": "r²SCAN+U (U = 2.3 eV on Co), with Bader's analysis of the density", "program": "our DFT code", "known_error": "In our tests on over 100 crystals, our DFT code's and VASP's mean charges of an element differed by 0.01 e in the median, and by about 0.3 e at most, in perchlorates, where our DFT code's match a calculation with all the electrons."}, "notes": ["A Bader charge is not an oxidation state: in a salt it's usually smaller, and in an alloy it also counts how the atoms share the space.", "Our own script averages the atoms' charges, and gives any maximum of the density on a bond between two like atoms of a non-metal or metalloid to those atoms.", "The remaining notes are on the crystal's structure and ground state.", "In our tests on five chlorides and bromides, the gap in r²SCAN with a U was up to 1.5 eV too narrow. We have tested no fluoride, whose gap may be several eV too narrow.", "r²SCAN+U can choose the wrong magnetic order, or give one to a crystal that really has none.", "With a U, an order of the d orbitals can distort a crystal far more than it really does."], "values": {"mean_charges_e": {"Li": 0.91, "Co": 1.37, "O": -1.41, "F": -0.91}, "mean_basin_volumes_Å3": {"Li": 2.8, "Co": 8.8, "O": 12.0, "F": 13.3}}, "structure": {"cell": {"a": 28.641, "b": 2.868, "c": 2.866, "beta": 95.42}, "sites": [["Li", "4i", 0.1464, 0, 0.1521], ["Li", "4i", 0.2847, 0, 0.2827], ["Li", "4i", 0.4247, 0, 0.4174], ["Co", "2a", 0, 0, 0], ["O", "2d", 0, 0.5, 0.5], ["F", "4i", 0.0774, 0, 0.0885], ["F", "4i", 0.2154, 0, 0.2174], ["F", "4i", 0.354, 0, 0.348]], "relaxed_in": "r²SCAN+U (U = 2.3 eV on Co)", "starting_structure": "a calculated one from the Materials Project"}, "ground_state": {"method": "r²SCAN+U", "program": "our DFT code", "energy_above_hull_meV_per_atom": 29, "magnetic_order": "antiferromagnetic"}, "notes_on_the_results": {"notes": ["The remaining notes are on the crystal's structure and ground state.", "The crystal's structure is within 0.1 Å of space group I4/mmm.", "The crystal's relaxation began in space group I4/mmm with 14 atoms in the primitive cell, and didn't keep that symmetry."]}, "run_times": {"this_property": ["Our DFT code, r²SCAN+U single point with Bader charges (28 atoms, 225 k-points, spin-polarised): 2.2 min on 16 vCPUs (Intel Xeon)."]}}